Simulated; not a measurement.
{"formula": "ScNiIrSn", "space_group": "F-43m", "property": "plasma frequency and Fermi velocity", "method": {"name": "r²SCAN", "program": "The DFT code and BoltzTraP2 26.3.1", "known_error": "In our tests on 28 metals, its plasma frequencies missed the measured ones by 13% in the median and were mostly too high, most of all in the magnets Fe and FeSn, at 1.7 and 2.6 times the measured."}, "notes": ["BoltzTraP2 interpolated the bands from 169 irreducible k-points. The sums over the Fermi surface are at 300 K, without spin–orbit coupling, averaged over magnetic domains. The plasma frequency is Drude's, unscreened. All electrons are taken to have one mean free path λ, which isn't calculated. Correlations that make electrons heavier are left out.", "These are the figures of the magnetic order that is given, and can change much with that order.", "The remaining notes are on the crystal's structure and ground state.", "r²SCAN can give a metal moments that are too large, or that the real one lacks, and can choose the wrong order."], "structure": {"cell": {"a": 6.352}, "sites": [["Sc", "4a", 0, 0, 0], ["Ni", "4c", 0.25, 0.25, 0.25], ["Ir", "4d", 0.75, 0.75, 0.75], ["Sn", "4b", 0.5, 0.5, 0.5]], "relaxed_in": "r²SCAN", "starting_structure": "a calculated one from the Alexandria database"}, "values": {"plasma_frequency_eV": 2.21, "rms_fermi_velocity_1e5_m_per_s": 2.39, "resistivity_times_mean_free_path_1e-16_ohm_m2": 30.8}, "ground_state": {"method": "r²SCAN", "program": "dft", "energy_above_hull_meV_per_atom": 71, "magnetic_order": "antiferromagnetic"}, "notes_on_the_results": {"notes": ["On their own k-mesh, these sums have 0.52 states per eV and atom at the Fermi level."]}, "run_times": {"this_property": ["r²SCAN single point with band energies, 3 runs (8 atoms, 864 k-points, spin-polarised): from 17 s (bands at 88 k-points) to 38 s (bands at 320 k-points) on 16 vCPUs (AMD EPYC), summing to 77 s.", "BoltzTraP2, band interpolation and Boltzmann transport, 2 runs (8 atoms, 10 bands): 4 s (88 irreducible k-points) and 5 s (169 irreducible k-points) on 4 vCPUs (AMD EPYC).", "Together these used 21 vCPU-minutes."]}}